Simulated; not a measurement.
{"formula": "LaY2P3", "space_group": "Immm", "property": "orbital make-up of the electronic states", "method": {"name": "r²SCAN, with Löwdin's projections of the states", "program": "our DFT code", "known_error": "In our tests on 61 crystals, our DFT code and VASP agreed within 0.05 eV on a centre and 1 point on a share nine times in ten, but another choice of orbitals often changes a share by 10 to 60% of itself, and typically moves a centre by 0.1 eV, or by 0.3 for an early metal's d and 0.7 for a metal's p."}, "notes": ["Our DFT code projects the states on free atoms' orbitals, made orthogonal by Löwdin's method, and our own script averages over energy, so counts and shares are approximate.", "A shell's centre is the mean energy of the middle 80% of its filled states, over all its element's atoms, and its marks are the means around their 10% and 90% points. Its count includes its share of the bonds, so a formally empty shell has one too.", "Energies are from the Fermi level, and states are counted down to −12 eV, or −17 for La 5d, Y 4d and P 3p. A shell may have gaps between its marks, so its centre is a mean and needn't be a level. Weight in a distant band can pull a mark far out, and the centre too.", "Densities of states are of both spins, and are converged to about 5%, except beside narrow peaks and in dips. Those at the Fermi level are averaged over about 0.1 eV, so beside a steep edge they take in its tail.", "The rest of the states lies in shells that aren't named, such as most elements' outer s, or in no orbital, as between the atoms. Most metals' empty p shells aren't projected on, so their neighbours' counts and shares take in part of that weight.", "The d shells of La and Y are wide enough to take in part of the neighbours' states, so their weight in the filled states and at the Fermi level can be too high.", "The f shell of La is empty in the free atom, so its count is mixed in from other states, and its weight in the filled states and at the Fermi level depends much on the projection."], "structure": {"cell": {"a": 4.106, "b": 5.834, "c": 12.337}, "sites": [["La", "2a", 0, 0, 0], ["Y", "4i", 0, 0, 0.3339], ["P", "2d", 0.5, 0, 0.5], ["P", "4j", 0.5, 0, 0.1743]], "relaxed_in": "r²SCAN", "starting_structure": "a calculated one from the Alexandria database"}, "values": {"filled_shells": {"La 5d": {"electrons_per_atom": 2.0, "centre_eV": null, "lower_mark_eV": null, "upper_mark_eV": -1.1}, "La 4f": {"electrons_per_atom": 0.2, "centre_eV": -1.42, "lower_mark_eV": -4.7, "upper_mark_eV": -0.5}, "Y 4d": {"electrons_per_atom": 1.9, "centre_eV": null, "lower_mark_eV": null, "upper_mark_eV": -1.1}, "P 3p": {"electrons_per_atom": 4.0, "centre_eV": -1.92, "lower_mark_eV": -3.2, "upper_mark_eV": -0.9}}, "states_at_the_fermi_level_per_eV_per_atom": 0.057, "mean_states_per_eV_per_atom_in_ranges_from_the_fermi_level": {"−1.5 to 0 eV": 0.59, "−0.3 to 0 eV": 0.066, "0 to 0.3 eV": 0.052, "0 to 1.5 eV": 0.17}, "shares_at_the_fermi_level_percent": {"P 3p": 50, "Y 4d": 26, "La 5d": 16, "La 4f": 5, "the rest": 3}, "states_at_the_fermi_level_per_eV_per_atom_of_its_element": {"La 5d": 0.055, "La 4f": 0.016, "Y 4d": 0.045, "P 3p": 0.058}}, "ground_state": {"method": "r²SCAN", "program": "our DFT code", "energy_above_hull_meV_per_atom": 27, "magnetic_order": "none"}, "notes_on_the_results": {"notes": ["Part of La 5d lies far down, among the s bands, which pull its lower mark down to −9.1 eV, and can pull its centre too, which comes out at −2.77 eV, so neither is given as a value.", "Part of Y 4d lies far down, among the s bands, which pull its lower mark down to −8.8 eV, and can pull its centre too, which comes out at −2.59 eV, so neither is given as a value.", "Within 1.5 eV of the Fermi level the density of states, per eV and atom and averaged over about 0.1 eV, is highest (1.55) at the lower end of that range. Within 1.5 eV of the Fermi level it is lowest (0.045) at +0.05 eV."]}, "run_times": {"this_property": ["Our DFT code, r²SCAN single point with density of states (6 atoms, 9×9×9 k-mesh, 17×17×17 k-mesh for the density of states): 24 s on 16 vCPUs (Intel Xeon)."]}}